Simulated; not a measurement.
{"formula": "Mn2P2S7", "space_group": "C2", "property": "effective masses", "method": {"name": "r²SCAN without spin–orbit coupling or phonons, as the bare bands' conductivity masses, averaged over each edge's carriers at 300 K", "program": "The DFT code and BoltzTraP2 26.3.1", "known_error": "We have no test on magnets, whose masses depend strongly on the functional."}, "notes": ["A carrier's mass is the harmonic mean over directions.", "The distance to the next band is the least at one k-point, among the states within 0.1 eV of the edge.", "The moments are held in their order, which a real crystal may have lost at 300 K. Another order, even of nearly the same energy, can halve or double a heavy mass.", "The remaining notes are on the crystal's structure and ground state.", "r²SCAN can choose the wrong magnetic order, or give one to a crystal that really has none."], "caution": "The crystal's structure or ground state is in some doubt; see the notes after the results.", "values": {"electron_mass_mₑ": 1.9, "electron_masses_by_direction_mₑ": {"at 10° from [101]": 1.2, "along b": 2.0, "at 4° from [10−1]": 3.4}, "electron_density_of_states_mass_mₑ": 1.8, "effective_density_of_conduction_states_at_300_K_per_cm3": 6.2e+19, "distance_to_the_next_conduction_band_of_its_spin_eV": 0.04, "hole_mass_mₑ": 2.6, "hole_masses_by_direction_mₑ": {"at 2° from a": 1.7, "along b": 2.0, "at 2° from the normal to the ab plane": 19}, "hole_density_of_states_mass_mₑ": 4.2, "effective_density_of_valence_states_at_300_K_per_cm3": 2.2e+20, "distance_to_the_next_valence_band_of_its_spin_eV": 0.09}, "structure": {"cell": {"a": 10.71, "b": 5.809, "c": 8.414, "beta": 106.9}, "sites": [["Mn", "4c", 0.1974, 0, 0.6495], ["P", "4c", 0.0842, 0.97, 0.2063], ["S", "2a", 0, 0.1929, 0], ["S", "4c", 0.0414, 0.7604, 0.7294], ["S", "4c", 0.1407, 0.2232, 0.3898], ["S", "4c", 0.2306, 0.8027, 0.1524]], "relaxed_in": "r²SCAN", "starting_structure": "a calculated one from the Open Quantum Materials Database"}, "ground_state": {"method": "r²SCAN", "program": "dft", "energy_above_hull_meV_per_atom": 54, "magnetic_order": "antiferromagnetic"}, "notes_on_the_results": {"notes": ["The magnetic cell is twice as large as the crystal's primitive cell. That folds the bands, so the next band can be the same one, brought from another wavevector.", "The remaining notes are on the crystal's structure and ground state.", "Without a U, the gap in r²SCAN of a compound with moments on an open d shell can be several times too narrow."]}, "run_times": {"this_property": ["r²SCAN single point with band energies, 5 runs (22 atoms, 100 k-points, spin-polarised): from 32 s (bands at 35 k-points) to 2.1 min (bands at 320 k-points) on 16 vCPUs (AMD EPYC), summing to 7.9 min.", "BoltzTraP2, band interpolation and Boltzmann transport (22 atoms, 12 bands, 502 irreducible k-points): 8 s on 4 vCPUs (AMD EPYC).", "Together these used 2.1 vCPU-hours."]}}